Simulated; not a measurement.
{"formula": "EuS", "space_group": "Fm-3m", "property": "relaxed structure and ground state", "method": {"name": "r²SCAN", "program": "ABINIT 10.8.3", "in_general": "The crystal is relaxed with density functional theory in ABINIT, a plane-wave PAW code, using r²SCAN, a meta-GGA functional, with spin. DFT starts from a learned potential's guess (PET-MAD or PET-OMat) where that lies near the starting structure, and from the starting structure too where the guess goes far. A few collinear magnetic orders are tried wherever a moment survives, and the relaxation keeps the starting symmetry unless such an order lowers it. All this is at 0 K, for perfectly ordered crystals, without zero-point energy, spin–orbit coupling, a Hubbard U or long-range dispersion forces. ABINIT's PAW files are the JTH set, which was made with PBE.", "caveats": ["r²SCAN can make the volume of a compound of divalent Eu 5% too small. It also binds trivalent Eu too weakly, by about 0.6 eV for each Eu atom beyond its usual error, in our test against measurement.", "The ground state's runs didn't search the filling of the open d or f shell, so a state of lower energy, perhaps with a gap, may have been missed."]}, "notes": ["r²SCAN can make the volume of a compound of divalent Eu 5% too small. It also binds trivalent Eu too weakly, by about 0.6 eV for each Eu atom beyond its usual error, in our test against measurement."], "structure": {"cell": {"a": 5.85}, "sites": [["Eu", "4a", 0, 0, 0], ["S", "4b", 0.5, 0.5, 0.5]], "relaxed_in": "r²SCAN", "starting_structure": "a measured one from the Crystallography Open Database", "before_relaxation": {"space_group": "Fm-3m", "cell": {"a": 5.969}, "sites": [["Eu", "4a", 0, 0, 0], ["S", "4b", 0.5, 0.5, 0.5]]}}, "values": {"volume_Å3_per_atom": 25.02, "density_g_per_cm3": 6.11, "band_gap_eV": 0.0, "magnetic_order": "ferromagnetic", "net_spin_moment_μB_per_formula_unit": 6.97, "largest_atomic_spin_moment_μB": 6.73}, "measured": ["Measured at an unlisted temperature: a = 5.969 Å (Nowacki, Zeitschrift für Kristallographie, 1938; COD 8104348). Cells that old were often given in kX units, and so may be 0.2% too short. The relaxed volume is 5.9% smaller."], "notes_on_the_results": {"notes": ["Relaxed EuS: space group Fm-3m, 2 atoms in the primitive cell, 25.02 Å³ per atom, 6.11 g/cm³", "Neighbours: Eu has 6 S at 2.92 Å [EuS₆ octahedron]. S has 6 Eu at 2.92 Å.", "Magnetism: ferromagnetic, with a net moment of 6.97 μB per formula unit (μ₀M = 1.624 T). The pairs that S bridges at over 140° are Eu–S–Eu at 5.85 Å (180°). The moments within atomic spheres, whose radii are about 0.4 of each atom's shortest bond and so grow with it, are Eu 6.73, S −0.07 μB.", "This is the lowest state found from five collinear starts. On the structure relaxed from parallel spins, rougher runs with fewer k-points give the states these energies in meV per Eu, by the share of Eu–Eu pairs that are opposed: parallel, 0; 1/4 at 4.14 Å and half at 5.85 Å, +13.2; 2/3 at 4.14 Å and none at 5.85 Å, +29; half at 4.14 Å and all at 5.85 Å, +31. With each relaxed and with the full k-points, the best other state of short period lies 31 meV per Eu higher. An order that turns over less often, as with two layers up and two down, or unevenly, as with one spin in four, lies closer to parallel spins, at +13.9 meV per Eu with the full k-points, but isn't counted as the best other state. The list leaves out further states, from +35 up.", "Band gap (r²SCAN): none, as the valence and conduction bands overlap, by at least 0.34 eV. The density of states at the Fermi level, averaged over about 0.1 eV, is 0.50 per eV per atom. Its spin polarisation is 82%, in favour of the majority spin. It isn't a half-metal: the minority spin has a gap of 2.71 eV, but the Fermi level lies 0.24 eV above it. But r²SCAN puts europium's filled 4f states too high, which often closes a gap, and makes what is said of the two spins unreliable. The electrons here nearly fill whole bands, so the real crystal may well be a semiconductor."], "on_the_method": {"caveats": ["The density of states at the Fermi level, averaged over about 0.1 eV, is 0.50 per eV per atom. Its spin polarisation is 82%, in favour of the majority spin. It isn't a half-metal: the minority spin has a gap of 2.71 eV, but the Fermi level lies 0.24 eV above it. But r²SCAN puts europium's filled 4f states too high, which often closes a gap, and makes what is said of the two spins unreliable."]}}, "run_times": {"this_calculation": ["ABINIT, r²SCAN single point, 8 runs (spin-polarised): from 62 s (2 atoms, 5×5×5 k-mesh, light settings) to 2.1 h (8 atoms, 1,024 k-points) on 16 vCPUs, summing to 3.2 h.", "The learned potential PET-OMat, finite-difference Hessian to precondition DFT's relaxation, 5 runs: from 5 s (2 atoms) to 10 s (8 atoms) on 4 vCPUs, summing to 41 s.", "ABINIT, r²SCAN relaxation, 6 runs (spin-polarised): from 3.9 min (2 atoms, 1,024 k-points, 2 steps) to 7.7 h (8 atoms, 1,024 k-points, 3 steps) on 16 vCPUs, summing to 8.8 h.", "ABINIT, r²SCAN single point with band energies (2 atoms, 16×16×16 k-mesh, bands at 119 k-points, spin-polarised): 9.3 min on 16 vCPUs (AMD EPYC).", "Together these used 194 vCPU-hours."]}}